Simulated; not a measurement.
{"formula": "CeOsSi", "space_group": "P4/nmm", "property": "a calculation that gave no result", "of": {"calculation": "magnetocrystalline anisotropy", "settings": {"functional": "r2SCAN", "self-consistent": false}}, "method": {"name": "magnetocrystalline anisotropy, for the crystal as relaxed in r²SCAN", "program": "dft"}, "notes": ["The remaining notes are on the crystal's structure and ground state.", "A real form can lie above another if it is made at high pressure or temperature. DFT can also misrank two forms, as r²SCAN puts rutile above anatase, and hcp Co above bcc.", "r²SCAN leaves the 4f electron of trivalent Ce at the Fermi level, which can make an insulator a metal. A partly filled 4f shell has several states in r²SCAN, and a calculation can end in one that is up to 0.1 eV per atom above the lowest.", "r²SCAN can give a metal moments that are too large, or that the real one lacks, and can choose the wrong order."], "caution": "The crystal's structure or ground state is in some doubt; see the notes after the results.", "structure": {"origin_choice": 2, "cell": {"a": 4.215, "c": 6.901}, "sites": [["Ce", "2c", 0.25, 0.25, 0.3181], ["Os", "2a", 0.75, 0.25, 0], ["Si", "2c", 0.25, 0.25, 0.8224]], "relaxed_in": "r²SCAN", "starting_structure": "a measured one from the Crystallography Open Database"}, "ground_state": {"method": "r²SCAN", "program": "dft", "energy_above_hull_meV_per_atom": 19, "magnetic_order": "antiferromagnetic", "kind_of_order_is_decided_in_this_method": false}, "notes_on_the_results": {"notes": ["The anisotropy is not settled, since the spins' response to spin–orbit coupling could not be solved.", "The remaining notes are on the crystal's structure and ground state.", "The crystal lies 19 meV per atom above another structure of this formula, one from Alexandria in space group Pnma.", "The magnetic order is undecided, since the lowest states are too close to rank with confidence."]}, "run_times": {"this_calculation": ["r²SCAN single point with force-theorem magnetic anisotropy, stopped by an error (12 atoms, 243 k-points, spin-polarised): 44 s on 16 vCPUs (AMD EPYC)."]}}